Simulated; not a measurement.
{"material": "amorphous Ga₀.₉In₀.₁O₁.₅ on Si", "family": "amorphous insulators on silicon, germanium and other cubic channels", "design": {"channel": "Si", "host": "Ga", "guest": "In", "share": 0.1, "nitrogen": 0}, "what": "one periodic stack of amorphous Ga₀.₉In₀.₁O₁.₅ and Si(001), with two interfaces", "formula": "Ga49In5O97Si88", "method": "A stack is periodic, with two abrupt interfaces on Si(001), and has no native oxide, interlayer, hydrogen or fixed charge. The insulator has just enough extra anions to take the electrons of the faces' cut bonds. The insulator was melted and quenched between the faces by the learned potential PET-MAD, with every mass set to 25 u, under restraints that keep the channel whole, its back bonds free of anions, the anions apart and the film unpolarised. Then r²SCAN relaxed it for up to about eight steps at one k-point, with the channel's inner planes held, and lined up the two sides by the potentials at their atoms. The insulator's edges are medians over 6 cells of the glass alone, which PET-MAD quenched and r²SCAN relaxed. They are from PBE0 with 1/ε∞ of exact exchange, in one snapshot of PET-MAD's zero-point and 300 K vibrations. The channel's edges are HSE06's at r²SCAN's lattice, with the valence edge raised as spin–orbit coupling raises r²SCAN's. The code is our DFT code, but for the channel's lattice and spin–orbit shift and the glass's ε∞, which are VASP's.", "check_against_measurements": {"summary": "This method failed its check, against internal photoemission from one group on 12 channels and photoemission from seven groups on silicon. Between channels, a change in the insulator's conduction edge over the channel's valence edge was 0.68 eV off (root mean square), where 0.5 was allowed and predicting no change gives 0.70. A change of insulator was 0.69 eV off for electrons, against 0.64, and 0.87 for holes, against 0.92. Without silica, both were about twice as far off as predicting no change. Against internal photoemission, the conduction edges of insulators other than silica lay 0.5 eV too low on silicon, on average, and 0.5 eV too high on germanium. Barriers for holes were 0.7 eV too high on average, and Al₂O₃'s and HfO₂'s on silicon 0.9 to 2.3 eV too high. Nine of the alloy channels weren't compared, SiGe among them. The channel's gap, which the barrier for electrons subtracts, is unchecked, as are the density, the permittivity and the bonds.", "properties": {}}, "caveats": ["The potential feels no long-range field, and it sets where the ions near the interface end up, and so the interface's dipole. Melting eight pairs again in r²SCAN moved their mean barriers by up to 0.7 eV, and the standard errors leave that out.", "A stack has a gap if r²SCAN gives it over 0.3 eV at its one k-point. The others are averaged in, and the mean is unsound if they are the majority.", "By our own rule, a cell is partly crystallised if its cations' strongest Bragg peak is over half a perfect crystal's. Glassy ones have 0.15 to 0.4 of it, and some lie between.", "The hybrid's gaps of these glasses can miss those of real films by about 2 eV either way. Silica's is 9.9 eV against a measured 8.9 (Afanas'ev and Stesmans, 2000)."], "this_stack": {"electron_barrier_ev": null, "hole_barrier_ev": null, "r2scan_gap_at_one_k_point_ev": 0.012}, "mean_of_all_stacks": {"electron_barrier_ev": null, "hole_barrier_ev": null, "percent_with_a_gap": 10.0}, "partly_crystallised": false, "strongest_bragg_peak_of_the_cations": 0.182, "mean_atom_of_the_channel_faces": {"bonds_to_insulator_anions": 2.062, "bonds_to_insulator_cations": 0.0, "bonds_along_the_face": 0.0, "share_with_under_four_bonds": 0.0}, "largest_force_left_ev_angstrom": 0.068, "quench_ps": 14.7, "structure_from_learned_potential": {"lattice_angstrom": [[10.88, 0.0, 0.0], [0.0, 10.88, 0.0], [0.0, 0.0, 32.82]], "sites_fractional": [["Si", 0.9763, 0.9749, 0.413], ["Si", 0.2775, 0.2713, 0.4119], ["Si", 0.0206, 0.5166, 0.4112], ["Si", 0.2309, 0.7391, 0.4142], ["Si", 0.5203, 0.0286, 0.4135], ["Si", 0.7329, 0.2314, 0.4161], ["Si", 0.4868, 0.4775, 0.4145], ["Si", 0.7595, 0.7751, 0.4176], ["Si", 0.129, 0.3745, 0.3717], ["Si", 0.3792, 0.1289, 0.3706], ["Si", 0.1212, 0.8735, 0.3717], ["Si", 0.3781, 0.6269, 0.3754], ["Si", 0.6271, 0.3717, 0.3729], ["Si", 0.873, 0.1236, 0.3737], ["Si", 0.6247, 0.8803, 0.3734], ["Si", 0.867, 0.6264, 0.3759], ["Si", 0.9988, 0.2491, 0.3324], ["Si", 0.2502, 0.0001, 0.3319], ["Si", 0.9962, 0.7459, 0.3317], ["Si", 0.2531, 0.504, 0.3315], ["Si", 0.503, 0.2521, 0.3299], ["Si", 0.7502, 0.0009, 0.3311], ["Si", 0.5001, 0.7519, 0.3328], ["Si", 0.7501, 0.4993, 0.3325], ["Si", 0.125, 0.125, 0.2901], ["Si", 0.375, 0.375, 0.2901], ["Si", 0.125, 0.625, 0.2901], ["Si", 0.375, 0.875, 0.2901], ["Si", 0.625, 0.125, 0.2901], ["Si", 0.875, 0.375, 0.2901], ["Si", 0.625, 0.625, 0.2901], ["Si", 0.875, 0.875, 0.2901], ["Si", 0.0, 0.0, 0.2486], ["Si", 0.25, 0.25, 0.2486], ["Si", 0.0, 0.5, 0.2486], ["Si", 0.25, 0.75, 0.2486], ["Si", 0.5, 0.0, 0.2486], ["Si", 0.75, 0.25, 0.2486], ["Si", 0.5, 0.5, 0.2486], ["Si", 0.75, 0.75, 0.2486], ["Si", 0.125, 0.375, 0.2072], ["Si", 0.375, 0.125, 0.2072], ["Si", 0.125, 0.875, 0.2072], ["Si", 0.375, 0.625, 0.2072], ["Si", 0.625, 0.375, 0.2072], ["Si", 0.875, 0.125, 0.2072], ["Si", 0.625, 0.875, 0.2072], ["Si", 0.875, 0.625, 0.2072], ["Si", 0.0, 0.25, 0.1657], ["Si", 0.25, 0.0, 0.1657], ["Si", 0.0, 0.75, 0.1657], ["Si", 0.25, 0.5, 0.1657], ["Si", 0.5, 0.25, 0.1657], ["Si", 0.75, 0.0, 0.1657], ["Si", 0.5, 0.75, 0.1657], ["Si", 0.75, 0.5, 0.1657], ["Si", 0.125, 0.125, 0.1243], ["Si", 0.375, 0.375, 0.1243], ["Si", 0.125, 0.625, 0.1243], ["Si", 0.375, 0.875, 0.1243], ["Si", 0.625, 0.125, 0.1243], ["Si", 0.875, 0.375, 0.1243], ["Si", 0.625, 0.625, 0.1243], ["Si", 0.875, 0.875, 0.1243], ["Si", 0.004, 0.9985, 0.0808], ["Si", 0.2532, 0.2498, 0.0815], ["Si", 0.9967, 0.503, 0.0825], ["Si", 0.2519, 0.7473, 0.0825], ["Si", 0.5043, 0.0026, 0.0813], ["Si", 0.7543, 0.2465, 0.0804], ["Si", 0.5004, 0.5, 0.0802], ["Si", 0.7484, 0.7486, 0.0816], ["Si", 0.1283, 0.382, 0.0425], ["Si", 0.3849, 0.1323, 0.0387], ["Si", 0.1265, 0.8664, 0.04], ["Si", 0.3773, 0.6293, 0.0381], ["Si", 0.628, 0.3736, 0.039], ["Si", 0.8848, 0.1237, 0.0363], ["Si", 0.6313, 0.8769, 0.0388], ["Si", 0.8717, 0.6259, 0.0385], ["Si", 0.9951, 0.2769, 0.9977], ["Si", 0.2765, 0.9783, 0.0034], ["Si", 0.999, 0.7427, 0.9946], ["Si", 0.2195, 0.533, 0.9992], ["Si", 0.5294, 0.2399, 0.9928], ["Si", 0.7846, 0.9707, 0.9964], ["Si", 0.4839, 0.7762, 0.9967], ["Si", 0.7723, 0.4736, 0.9964], ["O", 0.107, 0.6891, 0.626], ["O", 0.2855, 0.333, 0.7353], ["O", 0.6249, 0.1279, 0.9814], ["O", 0.4719, 0.5044, 0.7048], ["O", 0.3876, 0.4605, 0.7991], ["Ga", 0.0653, 0.5156, 0.8481], ["Ga", 0.6401, 0.0861, 0.9274], ["O", 0.7947, 0.5275, 0.5049], ["O", 0.0265, 0.1574, 0.642], ["Ga", 0.125, 0.3998, 0.656], ["O", 0.0538, 0.6244, 0.5346], ["O", 0.1105, 0.6316, 0.9907], ["O", 0.2643, 0.5314, 0.5081], ["Ga", 0.3993, 0.1603, 0.8752], ["O", 0.7135, 0.2064, 0.895], ["O", 0.4525, 0.9708, 0.452], ["Ga", 0.5198, 0.0524, 0.7875], ["O", 0.8351, 0.9277, 0.8672], ["Ga", 0.7839, 0.5357, 0.7133], ["O", 0.4058, 0.8951, 0.5368], ["O", 0.1999, 0.1946, 0.5678], ["O", 0.9835, 0.1663, 0.8598], ["O", 0.3942, 0.7498, 0.6725], ["In", 0.0901, 0.9359, 0.7591], ["O", 0.1134, 0.8961, 0.8229], ["In", 0.6144, 0.3787, 0.902], ["O", 0.4901, 0.0448, 0.9047], ["Ga", 0.3774, 0.8046, 0.7751], ["Ga", 0.211, 0.5647, 0.5597], ["Ga", 0.367, 0.2953, 0.7843], ["Ga", 0.6164, 0.2823, 0.7237], ["O", 0.6742, 0.8523, 0.5698], ["Ga", 0.9168, 0.0163, 0.6323], ["O", 0.6265, 0.1289, 0.4275], ["O", 0.5344, 0.9862, 0.6704], ["Ga", 0.1841, 0.0016, 0.9153], ["Ga", 0.8835, 0.865, 0.9208], ["O", 0.769, 0.7072, 0.8961], ["O", 0.9026, 0.8765, 0.9873], ["O", 0.0126, 0.9083, 0.6696], ["O", 0.0574, 0.2641, 0.9526], ["O", 0.4584, 0.3102, 0.862], ["O", 0.629, 0.419, 0.763], ["O", 0.2492, 0.5116, 0.6678], ["O", 0.7166, 0.1404, 0.7261], ["Ga", 0.8895, 0.8122, 0.6969], ["O", 0.2097, 0.6118, 0.8575], ["O", 0.2633, 0.788, 0.4593], ["O", 0.8914, 0.6386, 0.6836], ["Ga", 0.5367, 0.8081, 0.5473], ["O", 0.358, 0.7917, 0.8279], ["O", 0.4971, 0.2649, 0.6803], ["O", 0.4055, 0.1368, 0.598], ["Ga", 0.1247, 0.576, 0.4845], ["O", 0.9376, 0.0201, 0.7903], ["O", 0.5504, 0.5155, 0.4561], ["O", 0.966, 0.9339, 0.5876], ["Ga", 0.9039, 0.6855, 0.7869], ["O", 0.0345, 0.3493, 0.7032], ["Ga", 0.0724, 0.3032, 0.558], ["In", 0.8848, 0.2736, 0.6697], ["O", 0.5889, 0.6385, 0.6234], ["In", 0.3585, 0.4864, 0.8644], ["Ga", 0.6984, 0.0052, 0.6844], ["Ga", 0.0879, 0.8612, 0.6161], ["O", 0.3088, 0.0485, 0.6777], ["O", 0.9733, 0.4304, 0.6322], ["Ga", 0.6497, 0.5999, 0.4894], ["O", 0.7698, 0.4122, 0.8546], ["Ga", 0.3876, 0.9107, 0.6984], ["Ga", 0.3349, 0.9165, 0.4862], ["O", 0.7863, 0.1123, 0.6493], ["O", 0.1236, 0.6284, 0.4284], ["Ga", 0.3192, 0.2939, 0.5943], ["Ga", 0.5304, 0.6411, 0.6769], ["Ga", 0.9608, 0.5978, 0.6356], ["O", 0.8496, 0.5295, 0.7656], ["O", 0.8504, 0.6437, 0.5949], ["O", 0.9274, 0.394, 0.5491], ["O", 0.0034, 0.4695, 0.4597], ["O", 0.9606, 0.7189, 0.943], ["Ga", 0.1206, 0.4011, 0.9289], ["Ga", 0.2837, 0.0323, 0.5695], ["Ga", 0.1274, 0.1254, 0.485], ["Ga", 0.159, 0.1286, 0.6769], ["O", 0.5288, 0.5472, 0.8858], ["O", 0.2802, 0.8718, 0.8949], ["Ga", 0.8966, 0.5638, 0.5478], ["Ga", 0.87, 0.5891, 0.9185], ["O", 0.8814, 0.3733, 0.9895], ["Ga", 0.4945, 0.5247, 0.7621], ["Ga", 0.4865, 0.5581, 0.5832], ["O", 0.3794, 0.88, 0.9856], ["Ga", 0.7244, 0.7568, 0.6111], ["O", 0.7404, 0.5057, 0.9471], ["O", 0.032, 0.9431, 0.9019], ["O", 0.5036, 0.3073, 0.9495], ["O", 0.2308, 0.2139, 0.8036], ["O", 0.3762, 0.3794, 0.4226], ["Ga", 0.7923, 0.0859, 0.7747], ["In", 0.1054, 0.2895, 0.7586], ["Ga", 0.4467, 0.1228, 0.6522], ["O", 0.2518, 0.2783, 0.6522], ["Ga", 0.6448, 0.7916, 0.7511], ["O", 0.0399, 0.024, 0.4529], ["Ga", 0.2715, 0.6632, 0.6437], ["O", 0.6719, 0.9992, 0.8044], ["O", 0.7948, 0.293, 0.4557], ["O", 0.7993, 0.2424, 0.7997], ["O", 0.991, 0.4845, 0.9006], ["Ga", 0.4289, 0.9084, 0.8687], ["O", 0.045, 0.3766, 0.8135], ["O", 0.4985, 0.9163, 0.7499], ["O", 0.5007, 0.2052, 0.7655], ["O", 0.9773, 0.7793, 0.746], ["O", 0.3329, 0.6422, 0.5906], ["O", 0.2644, 0.8575, 0.7377], ["O", 0.7587, 0.902, 0.7265], ["O", 0.1937, 0.3822, 0.8775], ["O", 0.4999, 0.6911, 0.7639], ["Ga", 0.1355, 0.2444, 0.8498], ["Ga", 0.7121, 0.8587, 0.8392], ["Ga", 0.8978, 0.3615, 0.4922], ["O", 0.6955, 0.7353, 0.4596], ["O", 0.7549, 0.9694, 0.9447], ["O", 0.5499, 0.6395, 0.536], ["O", 0.1753, 0.4187, 0.5864], ["O", 0.7429, 0.3829, 0.6926], ["O", 0.2501, 0.4742, 0.9544], ["Ga", 0.8341, 0.2475, 0.8571], ["O", 0.4165, 0.0412, 0.8306], ["O", 0.4479, 0.4008, 0.5904], ["Ga", 0.202, 0.7808, 0.8526], ["O", 0.7787, 0.8603, 0.6512], ["O", 0.5739, 0.8203, 0.869], ["Ga", 0.9834, 0.9905, 0.847], ["O", 0.5423, 0.7242, 0.9554], ["O", 0.2285, 0.0201, 0.5136], ["Ga", 0.6025, 0.6882, 0.9061], ["O", 0.1001, 0.1095, 0.7291], ["O", 0.7423, 0.7505, 0.7963], ["O", 0.2331, 0.1356, 0.8836], ["O", 0.0254, 0.2417, 0.5067], ["Ga", 0.3624, 0.3795, 0.6884], ["O", 0.9822, 0.6546, 0.8329], ["O", 0.8736, 0.8707, 0.4252], ["O", 0.2402, 0.9145, 0.6059], ["O", 0.2314, 0.2108, 0.4528], ["O", 0.667, 0.6666, 0.7094], ["Ga", 0.766, 0.4131, 0.7983], ["O", 0.2103, 0.0471, 0.9663]]}, "structure_after_r2scan": {"lattice_angstrom": [[10.88, 0.0, 0.0], [0.0, 10.88, 0.0], [0.0, 0.0, 32.82]], "sites_fractional": [["Si", 0.9719, 0.9717, 0.4151], ["Si", 0.2751, 0.2697, 0.4125], ["Si", 0.0189, 0.517, 0.4116], ["Si", 0.229, 0.7404, 0.4147], ["Si", 0.5191, 0.028, 0.4156], ["Si", 0.7298, 0.23, 0.4171], ["Si", 0.4827, 0.4745, 0.4155], ["Si", 0.7568, 0.773, 0.4187], ["Si", 0.1273, 0.374, 0.3723], ["Si", 0.3783, 0.1268, 0.3718], ["Si", 0.1187, 0.8748, 0.3726], ["Si", 0.3769, 0.627, 0.3763], ["Si", 0.6251, 0.3711, 0.3737], ["Si", 0.8717, 0.1227, 0.375], ["Si", 0.6227, 0.8798, 0.3748], ["Si", 0.8649, 0.6262, 0.3765], ["Si", 0.9975, 0.2478, 0.3327], ["Si", 0.2495, 0.9995, 0.3323], ["Si", 0.9958, 0.7458, 0.3322], ["Si", 0.2524, 0.5037, 0.3322], ["Si", 0.5017, 0.2504, 0.3307], ["Si", 0.7491, 0.0, 0.332], ["Si", 0.4998, 0.7516, 0.3333], ["Si", 0.7487, 0.4981, 0.3328], ["Si", 0.125, 0.125, 0.2901], ["Si", 0.375, 0.375, 0.2901], ["Si", 0.125, 0.625, 0.2901], ["Si", 0.375, 0.875, 0.2901], ["Si", 0.625, 0.125, 0.2901], ["Si", 0.875, 0.375, 0.2901], ["Si", 0.625, 0.625, 0.2901], ["Si", 0.875, 0.875, 0.2901], ["Si", 0.0, 0.0, 0.2486], ["Si", 0.25, 0.25, 0.2486], ["Si", 0.0, 0.5, 0.2486], ["Si", 0.25, 0.75, 0.2486], ["Si", 0.5, 0.0, 0.2486], ["Si", 0.75, 0.25, 0.2486], ["Si", 0.5, 0.5, 0.2486], ["Si", 0.75, 0.75, 0.2486], ["Si", 0.125, 0.375, 0.2072], ["Si", 0.375, 0.125, 0.2072], ["Si", 0.125, 0.875, 0.2072], ["Si", 0.375, 0.625, 0.2072], ["Si", 0.625, 0.375, 0.2072], ["Si", 0.875, 0.125, 0.2072], ["Si", 0.625, 0.875, 0.2072], ["Si", 0.875, 0.625, 0.2072], ["Si", 0.0, 0.25, 0.1657], ["Si", 0.25, 0.0, 0.1657], ["Si", 0.0, 0.75, 0.1657], ["Si", 0.25, 0.5, 0.1657], ["Si", 0.5, 0.25, 0.1657], ["Si", 0.75, 0.0, 0.1657], ["Si", 0.5, 0.75, 0.1657], ["Si", 0.75, 0.5, 0.1657], ["Si", 0.125, 0.125, 0.1243], ["Si", 0.375, 0.375, 0.1243], ["Si", 0.125, 0.625, 0.1243], ["Si", 0.375, 0.875, 0.1243], ["Si", 0.625, 0.125, 0.1243], ["Si", 0.875, 0.375, 0.1243], ["Si", 0.625, 0.625, 0.1243], ["Si", 0.875, 0.875, 0.1243], ["Si", 0.0024, 0.9992, 0.0819], ["Si", 0.2523, 0.2506, 0.0824], ["Si", 0.9963, 0.5027, 0.0833], ["Si", 0.2513, 0.747, 0.0833], ["Si", 0.5025, 0.0035, 0.0822], ["Si", 0.7538, 0.247, 0.0814], ["Si", 0.499, 0.5003, 0.0813], ["Si", 0.7471, 0.7493, 0.0826], ["Si", 0.1278, 0.3818, 0.0436], ["Si", 0.3804, 0.1313, 0.04], ["Si", 0.123, 0.8659, 0.0421], ["Si", 0.3759, 0.6275, 0.0392], ["Si", 0.6252, 0.3731, 0.0409], ["Si", 0.8824, 0.1237, 0.0377], ["Si", 0.6286, 0.8771, 0.0405], ["Si", 0.8686, 0.625, 0.0404], ["Si", 0.9925, 0.277, 0.0006], ["Si", 0.2716, 0.9768, 0.0065], ["Si", 0.9952, 0.7419, 0.9977], ["Si", 0.2169, 0.5341, 0.0011], ["Si", 0.5264, 0.2369, 0.9967], ["Si", 0.7817, 0.9697, 0.9994], ["Si", 0.4805, 0.7767, 0.9999], ["Si", 0.7699, 0.4729, 0.9997], ["O", 0.0973, 0.6841, 0.629], ["O", 0.2723, 0.3335, 0.7383], ["O", 0.6229, 0.1249, 0.9853], ["O", 0.4609, 0.4989, 0.7075], ["O", 0.3783, 0.4559, 0.8027], ["Ga", 0.058, 0.514, 0.8513], ["Ga", 0.634, 0.0846, 0.931], ["O", 0.7901, 0.524, 0.506], ["O", 0.0116, 0.1468, 0.647], ["Ga", 0.1104, 0.3951, 0.6637], ["O", 0.0506, 0.6224, 0.5357], ["O", 0.1105, 0.6355, 0.9929], ["O", 0.263, 0.5352, 0.5083], ["Ga", 0.3927, 0.1606, 0.8794], ["O", 0.7079, 0.2056, 0.8992], ["O", 0.4539, 0.9711, 0.4551], ["Ga", 0.5094, 0.0493, 0.7902], ["O", 0.8271, 0.9248, 0.8698], ["Ga", 0.7738, 0.5295, 0.7156], ["O", 0.3971, 0.8838, 0.538], ["O", 0.1809, 0.1864, 0.5742], ["O", 0.9754, 0.1638, 0.8631], ["O", 0.3839, 0.7422, 0.6753], ["In", 0.0786, 0.93, 0.7617], ["O", 0.103, 0.8921, 0.8259], ["In", 0.6074, 0.3784, 0.9063], ["O", 0.4825, 0.0441, 0.9091], ["Ga", 0.3691, 0.7991, 0.7781], ["Ga", 0.2081, 0.5625, 0.5596], ["Ga", 0.3545, 0.2924, 0.7866], ["Ga", 0.604, 0.2766, 0.7262], ["O", 0.6612, 0.8481, 0.5731], ["Ga", 0.904, 0.0074, 0.6352], ["O", 0.6241, 0.1287, 0.4299], ["O", 0.5222, 0.9805, 0.6738], ["Ga", 0.1749, 0.001, 0.9187], ["Ga", 0.8758, 0.8618, 0.9236], ["O", 0.7635, 0.7072, 0.9], ["O", 0.9006, 0.8765, 0.9907], ["O", 0.0019, 0.9006, 0.6726], ["O", 0.0543, 0.262, 0.9555], ["O", 0.4512, 0.3111, 0.8674], ["O", 0.617, 0.4119, 0.7662], ["O", 0.237, 0.5066, 0.6711], ["O", 0.703, 0.1341, 0.7295], ["Ga", 0.8796, 0.8032, 0.6992], ["O", 0.2021, 0.6114, 0.8602], ["O", 0.2584, 0.7896, 0.4603], ["O", 0.8834, 0.6296, 0.6859], ["Ga", 0.5299, 0.7992, 0.5475], ["O", 0.3504, 0.7937, 0.8312], ["O", 0.4831, 0.2571, 0.6835], ["O", 0.3916, 0.1333, 0.6006], ["Ga", 0.1225, 0.5784, 0.4848], ["O", 0.9275, 0.0172, 0.7931], ["O", 0.5441, 0.5082, 0.4583], ["O", 0.9515, 0.924, 0.5907], ["Ga", 0.8913, 0.6811, 0.7903], ["O", 0.0142, 0.3451, 0.7084], ["Ga", 0.0666, 0.3017, 0.5578], ["In", 0.8704, 0.2673, 0.6712], ["O", 0.5825, 0.6296, 0.6257], ["In", 0.3521, 0.486, 0.8678], ["Ga", 0.6862, 0.9965, 0.6872], ["Ga", 0.0773, 0.8543, 0.6178], ["O", 0.2975, 0.0415, 0.68], ["O", 0.9674, 0.4226, 0.635], ["Ga", 0.6459, 0.5943, 0.4893], ["O", 0.7597, 0.4096, 0.8578], ["Ga", 0.3756, 0.9031, 0.7006], ["Ga", 0.3318, 0.917, 0.4874], ["O", 0.7736, 0.1024, 0.6525], ["O", 0.1217, 0.629, 0.429], ["Ga", 0.304, 0.2908, 0.5975], ["Ga", 0.5216, 0.6338, 0.6788], ["Ga", 0.9513, 0.5903, 0.6369], ["O", 0.8349, 0.5273, 0.7687], ["O", 0.8427, 0.6371, 0.5961], ["O", 0.9222, 0.3922, 0.5502], ["O", 0.0009, 0.471, 0.4606], ["O", 0.954, 0.7169, 0.9462], ["Ga", 0.1162, 0.3992, 0.9318], ["Ga", 0.2701, 0.0306, 0.5713], ["Ga", 0.1231, 0.1236, 0.4845], ["Ga", 0.1474, 0.1201, 0.6798], ["O", 0.5217, 0.5472, 0.8901], ["O", 0.2719, 0.8716, 0.8983], ["Ga", 0.8928, 0.5619, 0.5481], ["Ga", 0.8645, 0.5875, 0.9215], ["O", 0.8812, 0.3756, 0.9921], ["Ga", 0.4834, 0.519, 0.7647], ["Ga", 0.481, 0.5498, 0.5851], ["O", 0.3748, 0.8791, 0.9888], ["Ga", 0.7163, 0.7491, 0.6123], ["O", 0.7354, 0.5045, 0.9505], ["O", 0.0237, 0.9414, 0.9049], ["O", 0.4987, 0.3019, 0.9529], ["O", 0.2204, 0.2106, 0.8068], ["O", 0.3729, 0.3768, 0.4249], ["Ga", 0.783, 0.085, 0.7776], ["In", 0.0926, 0.2841, 0.7623], ["Ga", 0.4351, 0.116, 0.6542], ["O", 0.2348, 0.2738, 0.6561], ["Ga", 0.6342, 0.7855, 0.7538], ["O", 0.0315, 0.0167, 0.4567], ["Ga", 0.2621, 0.6559, 0.6454], ["O", 0.6625, 0.002, 0.8083], ["O", 0.7909, 0.2906, 0.4572], ["O", 0.7923, 0.2401, 0.8031], ["O", 0.9859, 0.4832, 0.9041], ["Ga", 0.4213, 0.9091, 0.8725], ["O", 0.0365, 0.3739, 0.8177], ["O", 0.4896, 0.9109, 0.7538], ["O", 0.4876, 0.2015, 0.7681], ["O", 0.9644, 0.7736, 0.7493], ["O", 0.3272, 0.6353, 0.5929], ["O", 0.2551, 0.8532, 0.7413], ["O", 0.7485, 0.895, 0.7289], ["O", 0.1877, 0.3803, 0.8804], ["O", 0.4915, 0.6845, 0.7689], ["Ga", 0.1275, 0.2422, 0.8533], ["Ga", 0.7021, 0.8607, 0.8415], ["Ga", 0.8945, 0.362, 0.4924], ["O", 0.6912, 0.7318, 0.4609], ["O", 0.7499, 0.9672, 0.9478], ["O", 0.549, 0.6298, 0.5383], ["O", 0.1723, 0.4148, 0.5846], ["O", 0.7306, 0.3766, 0.6957], ["O", 0.2459, 0.4751, 0.9561], ["Ga", 0.8258, 0.246, 0.8606], ["O", 0.411, 0.0422, 0.8348], ["O", 0.4362, 0.3958, 0.597], ["Ga", 0.1953, 0.7806, 0.8558], ["O", 0.7671, 0.8495, 0.6539], ["O", 0.5664, 0.821, 0.8724], ["Ga", 0.9748, 0.9883, 0.85], ["O", 0.5388, 0.7257, 0.9583], ["O", 0.2272, 0.0238, 0.5151], ["Ga", 0.5968, 0.6887, 0.909], ["O", 0.0943, 0.1045, 0.7329], ["O", 0.7315, 0.7499, 0.7996], ["O", 0.2259, 0.1344, 0.8871], ["O", 0.0252, 0.2436, 0.5063], ["Ga", 0.3509, 0.3742, 0.6907], ["O", 0.9693, 0.6497, 0.8364], ["O", 0.8695, 0.8683, 0.4283], ["O", 0.2276, 0.9112, 0.6073], ["O", 0.2301, 0.2061, 0.4533], ["O", 0.6559, 0.6596, 0.7126], ["Ga", 0.7541, 0.4091, 0.8013], ["O", 0.2019, 0.0445, 0.9696]]}, "definitions": "The barrier for holes is the channel's valence edge less the insulator's, and that for electrons is the insulator's conduction edge less the channel's. By our own rule, the glass's valence edge passes over one filled level for every 20 anions, which in oxides usually puts it 0.2 to 0.7 eV under the highest, and with nitrogen can put it further. Its conduction edge passes over up to as many empty levels that are spread over fewer than ten atoms.", "notes_on_the_results": {"why_null": "Most of this design's stacks have no gap, so charge can cross their interfaces and pin the line-up. The mean barriers are left null, as are those of each stack with no gap."}, "run_times": ["r²SCAN and HSE06 on the channel's crystal in our DFT code (8 atoms): 26 s on 16 vCPUs (Intel Xeon).", "melt, quench and vibrations of the glass with PET-MAD, 6 runs (125 atoms): 2,489 to 2,679 s each on 4 vCPUs (AMD EPYC).", "r²SCAN relaxation of the glass in our DFT code, 6 runs (125 atoms): 216 to 1,384 s each on 16 vCPUs (AMD EPYC, Intel Xeon).", "levels of the glass in our DFT code, once with HSE06 and twice with dielectric-dependent PBE0, 6 runs (125 atoms): 397 to 1,315 s each on 16 vCPUs (AMD EPYC, Intel Xeon).", "melt and quench of the insulator on the channel with PET-MAD, 10 runs (239 atoms): 764 to 2,021 s each on 16 vCPUs (AMD EPYC, Intel Xeon).", "r²SCAN relaxation of the stack in our DFT code, 10 runs (239 atoms): 159 to 320 s each on 16 vCPUs (AMD EPYC, Intel Xeon)."]}